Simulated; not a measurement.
{"formula": "Al2UO6", "space_group": "C2/m", "property": "band gap", "method": {"name": "HSE06, without phonons or spin–orbit coupling, but for the values that name the coupling", "program": "dft", "known_error": "In our three tests on gaps that end in an empty f level, HSE06 without spin–orbit coupling lay 0 to 1.1 eV above the measured optical gap."}, "notes": ["HSE06's band edges were sought on its k-mesh, at points where the ground state's bands lie at or near their edges, and where its own levels pointed to a narrower gap. So a place that symmetry doesn't fix is usually taken from those bands, and is only rough.", "The change that spin–orbit coupling makes to the gap is from HSE06 made self-consistent with it.", "Coordinates of k are in the reciprocal axes of the conventional cell."], "values": {"band_gap_eV": 3.17, "gap_type": "indirect", "valence_top_at": "near k = (0, 0.31, 0)", "conduction_bottom_at": "Γ", "least_direct_gap_eV": 3.41, "least_direct_gap_at": "near k = (0, 0.32, 0)", "band_gap_with_spin_orbit_eV": 2.96, "least_direct_gap_with_spin_orbit_eV": 3.16}, "structure": {"cell": {"a": 9.474, "b": 3.616, "c": 6.402, "beta": 118.67}, "sites": [["Al", "4i", 0.1788, 0, 0.5957], ["U", "2a", 0, 0, 0], ["O", "4i", 0.024, 0, 0.7031], ["O", "4i", 0.2788, 0, 0.394], ["O", "4i", 0.3541, 0, 0.9119]], "relaxed_in": "r²SCAN", "starting_structure": "a calculated one from the Alexandria database"}, "ground_state": {"method": "r²SCAN", "program": "dft", "energy_above_hull_meV_per_atom": 28, "band_gap_eV": 1.93, "band_gap_with_spin_orbit_eV": 1.67, "magnetic_order": "none"}, "run_times": {"this_property": ["HSE06 single point with band energies, 2 runs (9 atoms): 21 s (45 k-points, bands at 3 k-points) and 75 s (108 k-points, bands at 6 k-points) on 16 vCPUs (Intel Xeon).", "HSE06+SOC single point with band energies (9 atoms, 45 k-points, bands at 3 k-points): 85 s on 16 vCPUs (Intel Xeon).", "Together these used 48 vCPU-minutes."]}}